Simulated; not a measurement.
{"material": "amorphous SiO₂/largely crystalline HfO₂ with an oxide layer of 75% Ti and 25% Ge", "family": "dipole layers between amorphous silica and largely crystalline hafnia", "design": {"dopant": "Ti", "codopant": "Ge", "share": 25}, "added_cations_1e14_per_cm2": {"Ge": 1.81, "Ti": 5.44}, "method": "Learned potentials made this structure. NEP89 quenched the two films, and PET-MAD relaxed them, and then, with every mass set to 25 u, melted the middle of the stack at 5000 K, held it at 3200 K for 4.5 ps, cooled it to 1400 K in 9 ps and then to 100 K, and relaxed it. r²SCAN at 500 eV (PAW, Γ point, dipole correction) then relaxed it for up to 12 steps, towards 0.12 eV/Å. Atoms tagged 0 stayed where the potentials put them, and those tagged 2 moved as one body. The undoped stacks' and crystalline oxides' values were calculated beforehand in the DFT code, with the same PAW files. A threshold shift is the vacuum step of a blank, which is the same stack with a layer of HfO₂, less this stack's.", "check_against_measurements": "This method missed its check: for six elements, differences between mean shifts were 0.32 V off, where 0.25 was allowed and predicting no change gives 0.44. That supports a large change's direction, and not its size. The other quantities are unchecked. No measured shift was compared for Ge. Measured with Ti alone, in other stacks: about +0.25 V for 1 nm of its oxide (Maeng et al., Applied Physics Letters 96, 082905, 2010).", "limits": "There is no silicon channel, gate metal or fixed charge, and the layer was put at the interface by hand. The potentials have no explicit long-range electrostatics. PET-MAD's energies favour large dipoles more than r²SCAN's do, so it probably exaggerates differences between layers. The slab's free faces can set its gap. The melt's height is fixed by an assumed volume for each oxide, which the added thickness mostly repeats.", "note": "This is one small glass. Its step scatters from glass to glass by 0.6 to 1.2 V, depending on the layer, so only the mean of many is a prediction. A state's shares are as the DFT code divides it among the atoms, and another division would give other shares.", "zero_of_the_shifts": "The blank only adds HfO₂ to HfO₂, which should shift nothing, yet its vacuum step lies 0.26 ± 0.05 V from that of the stack with no layer, for an unknown cause. So the zero of these shifts is unsure by about that much, and those from the blank were mostly more negative than the measured ones. This layer's mean shift is negative from the blank and positive from the stack with no layer, so the calculation doesn't show which way it moves a threshold.", "threshold_shift_of_all_cells_V": {"mean": -0.078, "standard_error": 0.054, "cells": 124, "mean_from_the_stack_with_no_layer": 0.187}, "r2SCAN": {"vacuum_step_hafnia_less_silica_eV": -2.078, "slab_gap_eV": 3.249, "highest_filled_state_shares": {"O": 0.95, "Si": 0.03, "Hf": 0.0, "Ti": 0.01, "Ge": 0.0}, "lowest_empty_state_shares": {"O": 0.22, "Si": 0.0, "Hf": 0.05, "Ti": 0.7, "Ge": 0.02}, "threshold_shift_V": 0.223, "largest_force_left_eV_per_angstrom": 0.041, "dopants": {"Ge": {"effective_coordination_number": 3.92, "oxygen_bond_angstrom": 1.754, "share_of_its_oxygens_on_Si": 0.14, "share_of_its_oxygens_on_Hf": 0.43}, "Ti": {"effective_coordination_number": 4.49, "oxygen_bond_angstrom": 1.873, "share_of_its_oxygens_on_Si": 0.28, "share_of_its_oxygens_on_Hf": 0.64}}, "Si_O_Si_bridges": 44, "oxygens_on_one_Si": 9, "O_O_bonds": 0}, "structure_from_the_learned_potentials": {"cell_angstrom": [10.5, 10.5, 29.0], "elements": "O O O O O O O O O O Si O O Si O Si O Si Si Si O O Si O Si Si O O O O O O O O O Si Si Si Si O O O O Si Si Si Si O O O O O O Si O Si Si Si O Si Si O O O Si O O O O O O O Hf O O Hf O O O Hf Hf O Hf O Hf Hf Hf Hf O Hf O O Hf O O O Hf Hf Hf O O O O O O O O O O O O Hf Hf O Hf Hf O O O Hf O O Hf O O O O O Hf O O O O O O Hf O O Hf O O O O Hf O O O Ti O Ge Ti Ti O O O O O O O O O Ti O O Ti Ge O Ti", "tags": "000000101001100110010111001110000001011111110011010100101011101010111111111211222211112211212122112222211112221211221211111121212122122122112222111111111111111111111111", "positions_angstrom": [[5.554, 1.892, 6.269], [6.562, 4.452, 5.761], [10.26, 9.547, 7.707], [0.335, 1.472, 8.826], [4.855, 10.169, 7.634], [3.696, 0.195, 5.293], [10.104, 3.628, 11.651], [0.95, 10.071, 5.38], [3.425, 6.61, 17.85], [6.982, 8.707, 7.735], [5.445, 3.518, 6.564], [3.916, 4.724, 15.549], [4.925, 0.625, 11.355], [2.313, 3.588, 6.197], [0.058, 5.784, 7.972], [3.556, 6.893, 9.522], [2.382, 4.467, 12.108], [0.138, 5.9, 6.358], [1.889, 1.726, 8.429], [2.998, 8.055, 12.517], [4.656, 7.613, 8.539], [2.156, 7.055, 8.724], [4.376, 3.217, 15.365], [7.902, 3.732, 9.937], [2.177, 0.62, 5.753], [10.296, 10.442, 9.035], [7.614, 3.555, 12.687], [1.465, 8.6, 12.367], [7.937, 8.044, 16.496], [8.821, 9.131, 5.676], [3.919, 3.954, 6.106], [5.776, 3.847, 8.153], [0.394, 7.495, 6.008], [2.238, 0.575, 7.362], [6.264, 9.827, 5.493], [5.436, 9.508, 11.476], [7.304, 8.705, 6.121], [3.667, 1.601, 11.086], [0.763, 6.417, 9.261], [4.108, 9.302, 12.653], [8.779, 10.333, 9.677], [6.434, 5.817, 10.063], [3.302, 7.562, 10.989], [3.865, 4.601, 11.381], [7.601, 5.665, 6.204], [6.919, 4.729, 8.958], [8.487, 10.483, 11.279], [2.63, 1.171, 12.265], [7.612, 5.646, 7.826], [3.78, 5.33, 9.904], [9.173, 5.46, 5.757], [9.508, 9.382, 11.942], [2.057, 3.175, 7.745], [10.387, 9.056, 6.164], [7.732, 6.238, 12.382], [5.102, 0.3, 6.15], [6.293, 6.334, 11.61], [5.566, 8.991, 8.5], [1.001, 5.091, 10.11], [0.366, 8.776, 11.208], [8.53, 3.188, 11.393], [7.103, 7.134, 5.667], [3.094, 7.118, 13.815], [1.957, 2.213, 5.331], [0.821, 4.719, 11.652], [1.336, 4.87, 5.847], [5.903, 9.542, 9.922], [5.822, 7.872, 11.637], [4.335, 3.075, 11.206], [0.005, 7.494, 10.238], [2.904, 1.556, 9.664], [8.618, 1.551, 11.509], [4.804, 8.164, 18.276], [1.505, 7.921, 16.244], [9.79, 7.24, 14.843], [1.305, 7.263, 22.174], [3.012, 3.826, 18.322], [10.175, 2.347, 18.513], [8.304, 5.898, 23.65], [10.055, 4.598, 23.279], [4.807, 2.014, 22.177], [4.807, 5.895, 23.646], [1.107, 3.595, 17.594], [0.303, 5.988, 12.514], [3.102, 6.527, 15.749], [9.818, 5.761, 19.451], [6.553, 9.847, 23.276], [6.557, 4.602, 23.277], [6.395, 9.389, 18.036], [6.525, 0.307, 19.543], [6.553, 8.374, 21.884], [1.351, 0.451, 19.869], [1.304, 2.012, 22.178], [7.077, 1.397, 17.861], [1.303, 8.703, 23.699], [8.302, 0.645, 23.654], [6.464, 5.536, 19.647], [9.914, 0.516, 19.372], [10.052, 9.849, 23.277], [3.056, 3.124, 21.893], [10.055, 3.124, 21.891], [8.302, 8.704, 23.696], [4.808, 3.454, 23.704], [1.662, 1.823, 16.862], [3.013, 9.457, 18.001], [8.202, 1.732, 20.025], [4.689, 4.53, 19.955], [4.801, 0.645, 23.649], [10.055, 8.374, 21.887], [3.054, 8.376, 21.887], [6.497, 6.877, 18.172], [8.304, 7.262, 22.172], [2.678, 9.516, 20.021], [9.81, 7.289, 18.082], [4.804, 7.263, 22.172], [3.056, 4.598, 23.279], [5.871, 3.068, 14.69], [1.305, 5.894, 23.648], [4.734, 7.039, 20.048], [6.629, 1.548, 15.926], [9.69, 4.671, 17.659], [8.003, 3.022, 16.056], [8.297, 3.139, 18.233], [7.943, 0.377, 14.916], [8.305, 3.455, 23.704], [1.725, 7.566, 20.062], [10.052, 5.846, 21.692], [8.342, 9.666, 19.515], [8.305, 2.012, 22.179], [6.361, 4.011, 18.225], [1.304, 3.452, 23.707], [3.047, 0.596, 21.693], [8.183, 7.036, 20.027], [3.055, 5.847, 21.693], [10.05, 0.596, 21.694], [2.99, 5.666, 19.546], [4.804, 8.703, 23.7], [6.552, 0.597, 21.693], [1.636, 10.34, 16.769], [4.703, 9.637, 19.883], [1.302, 0.644, 23.651], [6.556, 5.847, 21.689], [6.557, 3.125, 21.89], [3.053, 9.85, 23.277], [4.748, 2.387, 16.778], [5.029, 1.841, 19.861], [1.346, 5.346, 16.315], [9.284, 6.214, 13.449], [0.849, 9.883, 10.134], [6.607, 7.332, 15.611], [7.996, 8.172, 18.332], [0.12, 6.812, 16.395], [2.324, 10.261, 14.867], [9.282, 4.685, 14.354], [1.11, 4.843, 19.46], [5.039, 5.408, 12.204], [6.858, 5.681, 15.119], [5.383, 0.296, 14.546], [6.779, 8.223, 14.096], [7.029, 10.064, 12.15], [4.936, 7.658, 16.126], [7.556, 4.106, 14.481], [3.425, 2.266, 14.507], [8.274, 4.493, 19.797], [4.737, 3.138, 18.615], [6.851, 9.928, 13.997], [10.386, 10.14, 17.636], [3.456, 0.58, 13.795]]}, "structure_after_r2SCAN": {"cell_angstrom": [10.5, 10.5, 29.0], "elements": "O O O O O O O O O O Si O O Si O Si O Si Si Si O O Si O Si Si O O O O O O O O O Si Si Si Si O O O O Si Si Si Si O O O O O O Si O Si Si Si O Si Si O O O Si O O O O O O O Hf O O Hf O O O Hf Hf O Hf O Hf Hf Hf Hf O Hf O O Hf O O O Hf Hf Hf O O O O O O O O O O O O Hf Hf O Hf Hf O O O Hf O O Hf O O O O O Hf O O O O O O Hf O O Hf O O O O Hf O O O Ti O Ge Ti Ti O O O O O O O O O Ti O O Ti Ge O Ti", "tags": "000000101001100110010111001110000001011111110011010100101011101010111111111211222211112211212122112222211112221211221211111121212122122122112222111111111111111111111111", "positions_angstrom": [[5.554, 1.892, 6.269], [6.562, 4.452, 5.761], [10.26, 9.547, 7.707], [0.335, 1.472, 8.826], [4.855, 10.169, 7.634], [3.696, 0.195, 5.293], [10.123, 3.654, 11.66], [0.95, 10.071, 5.38], [3.364, 6.781, 17.774], [6.982, 8.707, 7.735], [5.445, 3.518, 6.564], [3.825, 4.846, 15.512], [4.938, 0.683, 11.371], [2.313, 3.588, 6.197], [0.058, 5.784, 7.972], [3.531, 6.928, 9.505], [2.394, 4.492, 12.108], [0.138, 5.9, 6.358], [1.889, 1.726, 8.429], [2.988, 8.128, 12.475], [4.656, 7.613, 8.539], [2.131, 7.093, 8.714], [4.312, 3.352, 15.283], [7.917, 3.745, 9.936], [2.177, 0.62, 5.753], [10.296, 10.442, 9.035], [7.654, 3.609, 12.686], [1.45, 8.65, 12.356], [7.88, 8.204, 16.401], [8.821, 9.131, 5.676], [3.919, 3.954, 6.106], [5.776, 3.847, 8.153], [0.394, 7.495, 6.008], [2.238, 0.575, 7.362], [6.264, 9.827, 5.493], [5.432, 9.55, 11.464], [7.304, 8.705, 6.121], [3.692, 1.652, 11.042], [0.748, 6.439, 9.256], [4.104, 9.358, 12.613], [8.777, 10.359, 9.672], [6.448, 5.821, 10.069], [3.282, 7.621, 10.957], [3.864, 4.64, 11.364], [7.601, 5.665, 6.204], [6.919, 4.729, 8.958], [8.489, 10.519, 11.268], [2.616, 1.245, 12.195], [7.612, 5.646, 7.826], [3.768, 5.373, 9.898], [9.173, 5.46, 5.757], [9.498, 9.405, 11.928], [2.057, 3.175, 7.745], [10.387, 9.056, 6.164], [7.682, 6.274, 12.425], [5.102, 0.3, 6.15], [6.27, 6.374, 11.596], [5.566, 8.991, 8.5], [1.008, 5.13, 10.121], [0.353, 8.792, 11.196], [8.553, 3.217, 11.39], [7.103, 7.134, 5.667], [3.086, 7.183, 13.76], [1.957, 2.213, 5.331], [0.835, 4.745, 11.66], [1.336, 4.87, 5.847], [5.875, 9.592, 9.908], [5.815, 7.911, 11.602], [4.351, 3.126, 11.159], [-0.024, 7.508, 10.237], [2.939, 1.556, 9.627], [8.635, 1.582, 11.515], [4.733, 8.349, 18.182], [1.474, 8.116, 16.167], [9.783, 7.519, 14.703], [1.237, 7.451, 22.066], [2.93, 3.994, 18.227], [10.107, 2.517, 18.405], [8.237, 6.085, 23.542], [9.987, 4.786, 23.171], [4.74, 2.202, 22.069], [4.74, 6.082, 23.538], [1.03, 3.773, 17.478], [0.321, 6.022, 12.513], [3.043, 6.659, 15.69], [9.747, 5.94, 19.34], [6.485, 10.034, 23.168], [6.49, 4.789, 23.169], [6.328, 9.564, 17.939], [6.459, 0.484, 19.44], [6.486, 8.562, 21.776], [1.286, 0.641, 19.779], [1.236, 2.2, 22.071], [7.003, 1.577, 17.774], [1.236, 8.891, 23.592], [8.235, 0.833, 23.546], [6.385, 5.718, 19.538], [9.859, 0.698, 19.253], [9.985, 10.036, 23.169], [2.988, 3.312, 21.785], [9.987, 3.312, 21.783], [8.234, 8.892, 23.588], [4.741, 3.642, 23.596], [1.592, 2.001, 16.754], [2.962, 9.654, 17.909], [8.137, 1.918, 19.924], [4.616, 4.706, 19.855], [4.734, 0.833, 23.541], [9.987, 8.562, 21.779], [2.987, 8.563, 21.779], [6.435, 7.054, 18.061], [8.237, 7.45, 22.064], [2.619, 9.715, 19.919], [9.746, 7.465, 17.976], [4.736, 7.45, 22.065], [2.988, 4.786, 23.171], [5.812, 3.234, 14.616], [1.238, 6.081, 23.54], [4.677, 7.22, 19.949], [6.599, 1.722, 15.835], [9.603, 4.83, 17.588], [7.956, 3.189, 15.972], [8.223, 3.323, 18.16], [7.925, 0.531, 14.856], [8.238, 3.643, 23.596], [1.659, 7.754, 19.959], [9.984, 6.033, 21.584], [8.28, 9.851, 19.41], [8.237, 2.199, 22.071], [6.286, 4.198, 18.122], [1.236, 3.64, 23.599], [2.98, 0.784, 21.585], [8.113, 7.228, 19.921], [2.987, 6.035, 21.585], [9.983, 0.784, 21.586], [2.917, 5.831, 19.449], [4.737, 8.89, 23.592], [6.484, 0.784, 21.585], [1.589, 10.513, 16.661], [4.642, 9.822, 19.801], [1.234, 0.832, 23.543], [6.489, 6.034, 21.582], [6.49, 3.313, 21.782], [2.986, 10.037, 23.17], [4.687, 2.524, 16.694], [4.96, 2.022, 19.76], [1.251, 5.552, 16.228], [9.29, 6.378, 13.393], [0.854, 9.885, 10.123], [6.527, 7.474, 15.562], [7.936, 8.353, 18.236], [0.061, 7.05, 16.276], [2.32, 10.391, 14.794], [9.221, 4.936, 14.42], [1.034, 5.02, 19.362], [5.025, 5.452, 12.199], [6.724, 5.808, 15.142], [5.369, 0.429, 14.482], [6.723, 8.35, 14.045], [7.03, 10.117, 12.121], [4.858, 7.844, 16.055], [7.501, 4.295, 14.42], [3.385, 2.401, 14.405], [8.196, 4.682, 19.716], [4.664, 3.312, 18.51], [6.839, 10.052, 13.967], [10.336, 10.315, 17.535], [3.458, 0.699, 13.722]]}, "run_times": ["melt and quench of 2 cells with the learned potential PET-MAD, 64 runs (168 atoms): 2,078 to 5,121 s each on 4 vCPUs (AMD EPYC, Intel Xeon).", "r²SCAN relaxation, 128 runs (168 atoms): 101 to 669 s each on 16 vCPUs (AMD EPYC, Intel Xeon).", "HSE06 single point, 4 runs (168 atoms): 376 to 597 s each on 16 vCPUs (AMD EPYC)."]}